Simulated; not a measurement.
{"material": "amorphous SiO₂/largely crystalline HfO₂ with an oxide layer of 50% Gd and 50% P", "family": "dipole layers between amorphous silica and largely crystalline hafnia", "design": {"dopant": "P", "codopant": "Gd", "share": 50}, "added_cations_1e14_per_cm2": {"Gd": 3.63, "P": 3.63}, "method": "Learned potentials made this structure. NEP89 quenched the two films, and PET-MAD relaxed them, and then, with every mass set to 25 u, melted the middle of the stack at 5000 K, held it at 3200 K for 4.5 ps, cooled it to 1400 K in 9 ps and then to 100 K, and relaxed it. r²SCAN in VASP at 420 eV (PAW, Γ point, dipole correction) then relaxed it for up to 12 steps, towards 0.12 eV/Å. Atoms tagged 0 stayed where the potentials put them, and those tagged 2 moved as one body. A threshold shift is the vacuum step of a blank, which is the same stack with a layer of HfO₂, less this stack's. The learned potential is poor for open 4f shells, so it melted Y in place of Gd, and only the DFT relaxation tells the two apart. There Gd is trivalent, with its 4f electrons held in the core, so their levels are left out of the gap. In trials with P alone, no chain of bonds joined the silica to the hafnia in 3 of 16 cells. The shift of such a cell is that of two separate faces with the oxide between them, and not of a bonded gate stack. Our DFT code has no PAW file of Eu, Gd or Yb with 4f in the core, so VASP calculated these cells. The undoped ones are our DFT code's.", "check_against_measurements": "This method missed its check: for six elements, differences between mean shifts were 0.32 V off, where 0.25 was allowed and predicting no change gives 0.44. That supports a large change's direction, and not its size. The other quantities are unchecked. Measured with Gd alone, in other stacks: about −0.35 V from a cap of unknown dose, though +0.11 V without the gate's silicon overlayer (Caraveo-Frescas et al., Applied Physics Letters, 2012). No measured shift was compared for P.", "limits": "There is no silicon channel, gate metal or fixed charge, and the layer was put at the interface by hand. The potentials have no explicit long-range electrostatics. PET-MAD's energies favour large dipoles more than r²SCAN's do, so it probably exaggerates differences between layers. The slab's free faces can set its gap. The melt's height is fixed by an assumed volume for each oxide, which the added thickness mostly repeats.", "note": "This is one small glass. Its step scatters from glass to glass by 0.6 to 1.2 V, depending on the layer, so only the mean of many is a prediction. A state's shares are of its weight inside VASP's PAW spheres, and another division would give other shares.", "zero_of_the_shifts": "The blank only adds HfO₂ to HfO₂, which should shift nothing, yet its vacuum step lies 0.26 ± 0.05 V from that of the stack with no layer, for an unknown cause. So the zero of these shifts is unsure by about that much, and those from the blank were mostly more negative than the measured ones.", "threshold_shift_of_all_cells_V": {"mean": -0.364, "standard_error": 0.089, "cells": 127, "mean_from_the_stack_with_no_layer": -0.092}, "r2SCAN": {"vacuum_step_hafnia_less_silica_eV": -1.79, "slab_gap_eV": 4.462, "highest_filled_state_shares": {"O": 0.94, "Si": 0.0, "Hf": 0.06, "P": 0.0, "Gd": 0.0}, "lowest_empty_state_shares": {"O": 0.14, "Si": 0.0, "Hf": 0.85, "P": 0.0, "Gd": 0.01}, "threshold_shift_V": 0.129, "largest_force_left_eV_per_angstrom": 0.283, "dopants": {"Gd": {"effective_coordination_number": 5.02, "oxygen_bond_angstrom": 2.274, "share_of_its_oxygens_on_Si": 0.28, "share_of_its_oxygens_on_Hf": 0.39}, "P": {"effective_coordination_number": 3.96, "oxygen_bond_angstrom": 1.535, "share_of_its_oxygens_on_Si": 0.06, "share_of_its_oxygens_on_Hf": 0.5}}, "Si_O_Si_bridges": 44, "oxygens_on_one_Si": 8, "O_O_bonds": 0}, "structure_from_the_learned_potentials": {"cell_angstrom": [10.5, 10.5, 30.0], "elements": "O O O O O O Si O O O O Si O Si O O O O O O Si Si O O O Si O O Si Si O O Si O O O Si Si O O O Si O Si O Si O O O O O Si Si Si O O Si Si O Si O Si O Si O O O Si O O O Si O Hf Hf O O Hf O Hf Hf O O Hf O O Hf O O O O O Hf Hf Hf O O O O O O Hf O Hf O O O Hf O Hf O Hf Hf Hf O O Hf O O O O O O Hf O O O O O O O O Hf O O O Hf Hf O O Hf Hf O O O P O O Gd P O O Gd O P O O O O O Gd O P Gd O O O O", "tags": "011100101001001010101011100101000010110010110100011001110010010011011101122211221122222221111111222122221222111221111121211112221121122121222111111111111111111111111111", "positions_angstrom": [[5.513, 0.102, 5.66], [9.425, 0.756, 9.89], [0.578, 5.369, 15.762], [6.267, 6.703, 10.363], [1.048, 9.253, 6.423], [4.401, 6.578, 8.548], [4.351, 3.374, 9.819], [0.268, 1.223, 5.619], [7.279, 4.73, 11.979], [9.171, 1.807, 7.605], [7.974, 6.078, 5.49], [5.927, 5.549, 11.521], [6.774, 4.021, 6.469], [9.333, 6.546, 8.232], [7.666, 2.35, 11.173], [2.059, 8.61, 8.737], [9.608, 8.478, 11.551], [5.366, 3.629, 8.55], [9.665, 6.584, 9.834], [2.837, 3.448, 9.11], [5.208, 7.582, 9.494], [8.251, 4.642, 6.269], [4.818, 4.508, 10.9], [10.454, 6.145, 12.404], [5.478, 6.333, 12.833], [6.03, 10.327, 8.674], [4.247, 4.987, 6.506], [6.7, 0.194, 10.101], [10.263, 1.562, 8.757], [2.56, 8.682, 10.27], [8.074, 7.434, 7.678], [4.642, 2.486, 6.251], [9.298, 1.867, 5.985], [9.106, 3.44, 5.547], [1.502, 7.687, 10.998], [2.879, 0.58, 6.159], [8.113, 3.396, 12.319], [0.475, 4.608, 12.391], [4.71, 0.629, 8.133], [7.489, 8.835, 5.564], [2.956, 1.086, 13.031], [4.408, 0.924, 6.543], [1.307, 4.031, 13.662], [2.951, 1.163, 11.432], [7.22, 0.104, 7.62], [1.77, 4.373, 15.202], [5.75, 8.758, 8.437], [9.016, 5.047, 7.658], [2.831, 7.26, 6.603], [1.628, 2.018, 11.018], [2.629, 10.192, 10.811], [1.318, 0.357, 6.539], [1.547, 7.996, 7.33], [1.527, 3.313, 10.059], [8.293, 2.893, 16.348], [1.385, 4.583, 11.042], [7.268, 7.373, 6.244], [4.265, 6.544, 6.926], [10.357, 9.774, 13.864], [5.257, 3.793, 6.938], [1.049, 0.831, 8.076], [9.168, 9.367, 12.806], [5.643, 7.14, 6.284], [7.098, 10.354, 6.008], [4.218, 1.966, 10.699], [4.098, 8.194, 10.5], [0.276, 7.023, 7.612], [8.054, 0.836, 10.771], [8.382, 0.13, 12.174], [0.198, 3.058, 9.205], [8.124, 0.929, 5.347], [10.463, 7.186, 11.14], [4.03, 1.704, 18.542], [0.336, 1.927, 24.223], [0.337, 7.182, 24.221], [5.589, 3.08, 24.644], [2.645, 7.632, 16.705], [4.044, 5.662, 16.896], [9.09, 8.331, 24.646], [9.087, 9.767, 23.117], [2.426, 3.068, 18.306], [9.948, 8.161, 17.256], [2.081, 8.329, 24.647], [7.336, 7.183, 24.226], [7.336, 0.678, 22.636], [3.836, 0.677, 22.634], [2.087, 4.516, 23.124], [5.587, 8.331, 24.653], [9.087, 5.889, 24.594], [5.635, 4.706, 20.978], [5.493, 9.894, 20.78], [2.278, 5.119, 17.825], [0.207, 6.013, 20.581], [5.484, 3.409, 19.174], [7.368, 0.596, 20.509], [7.477, 8.013, 16.172], [7.34, 3.404, 22.829], [3.836, 5.929, 22.639], [0.34, 5.92, 22.641], [5.951, 6.247, 16.224], [0.338, 3.394, 22.832], [3.836, 7.18, 24.225], [5.584, 0.64, 24.591], [2.085, 9.765, 23.116], [5.725, 1.863, 20.456], [0.336, 8.644, 22.823], [2.089, 5.887, 24.595], [5.588, 4.52, 23.12], [5.767, 7.231, 20.699], [3.876, 0.819, 20.323], [9.025, 7.326, 20.391], [5.586, 9.768, 23.122], [9.09, 4.518, 23.123], [7.356, 5.957, 20.468], [0.478, 2.725, 18.686], [9.148, 4.808, 20.988], [0.834, 6.602, 17.243], [10.466, 10.462, 18.734], [2.084, 3.076, 24.652], [7.21, 4.461, 19.056], [3.837, 3.403, 22.835], [3.674, 3.987, 19.694], [8.677, 1.967, 19.862], [3.866, 5.82, 20.544], [1.933, 5.03, 20.999], [9.085, 0.637, 24.59], [3.837, 8.651, 22.836], [0.336, 0.67, 22.638], [8.077, 8.604, 13.754], [9.149, 10.08, 20.957], [7.335, 5.93, 22.642], [3.16, 5.188, 15.187], [5.479, 8.47, 19.148], [9.087, 3.079, 24.649], [5.585, 5.889, 24.594], [1.75, 9.848, 20.965], [7.337, 1.934, 24.219], [9.312, 8.886, 19.114], [7.336, 8.651, 22.835], [2.085, 0.635, 24.588], [3.836, 1.93, 24.22], [0.139, 1.227, 20.178], [7.396, 9.656, 18.984], [8.378, 5.686, 16.82], [4.32, 6.704, 18.734], [8.517, 2.046, 15.106], [10.017, 1.784, 14.909], [3.381, 9.319, 19.355], [6.088, 7.673, 14.277], [7.284, 6.685, 16.934], [7.036, 7.09, 18.433], [2.598, 10.077, 16.04], [9.041, 9.443, 15.618], [4.185, 8.473, 14.899], [3.529, 8.875, 16.223], [2.133, 1.802, 20.274], [7.888, 2.81, 13.856], [10.374, 5.576, 18.657], [4.77, 3.929, 17.367], [7.808, 0.698, 15.272], [9.085, 3.783, 18.141], [4.693, 9.033, 17.238], [2.192, 8.655, 20.1], [1.599, 1.032, 14.64], [1.004, 8.012, 19.323], [2.646, 7.492, 20.939], [9.697, 3.645, 12.209], [1.964, 2.949, 16.053]]}, "structure_after_r2SCAN": {"cell_angstrom": [10.5, 10.5, 30.0], "elements": "O O O O O O Si O O O O Si O Si O O O O O O Si Si O O O Si O O Si Si O O Si O O O Si Si O O O Si O Si O Si O O O O O Si Si Si O O Si Si O Si O Si O Si O O O Si O O O Si O Hf Hf O O Hf O Hf Hf O O Hf O O Hf O O O O O Hf Hf Hf O O O O O O Hf O Hf O O O Hf O Hf O Hf Hf Hf O O Hf O O O O O O Hf O O O O O O O O Hf O O O Hf Hf O O Hf Hf O O O P O O Gd P O O Gd O P O O O O O Gd O P Gd O O O O", "tags": "011100101001001010101011100101000010110010110100011001110010010011011101122211221122222221111111222122221222111221111121211112221121122121222111111111111111111111111111", "positions_angstrom": [[5.513, 0.102, 5.66], [9.397, 0.792, 9.889], [0.07, 5.623, 15.576], [6.216, 6.797, 10.382], [1.048, 9.253, 6.423], [4.401, 6.578, 8.548], [4.344, 3.416, 9.82], [0.268, 1.223, 5.619], [7.165, 4.862, 11.892], [9.171, 1.807, 7.605], [7.974, 6.078, 5.49], [5.804, 5.663, 11.519], [6.774, 4.021, 6.469], [9.333, 6.546, 8.232], [7.54, 2.459, 10.985], [2.059, 8.61, 8.737], [9.494, 8.583, 11.495], [5.366, 3.629, 8.55], [9.629, 6.635, 9.829], [2.837, 3.448, 9.11], [5.159, 7.624, 9.484], [8.251, 4.642, 6.269], [4.73, 4.597, 10.88], [10.347, 6.23, 12.364], [5.316, 6.454, 12.816], [6.03, 10.327, 8.674], [4.247, 4.987, 6.506], [6.668, 0.195, 10.105], [10.263, 1.562, 8.757], [2.511, 8.748, 10.276], [8.074, 7.434, 7.678], [4.642, 2.486, 6.251], [9.298, 1.867, 5.985], [9.106, 3.44, 5.547], [1.414, 7.811, 11.018], [2.879, 0.58, 6.159], [7.949, 3.502, 12.148], [0.298, 4.681, 12.277], [4.71, 0.629, 8.133], [7.489, 8.835, 5.564], [2.891, 1.176, 13.037], [4.408, 0.924, 6.543], [0.977, 4.039, 13.619], [2.936, 1.227, 11.44], [7.22, 0.104, 7.62], [1.314, 4.641, 15.123], [5.75, 8.758, 8.437], [9.016, 5.047, 7.658], [2.831, 7.26, 6.603], [1.603, 2.076, 11.03], [2.625, 10.263, 10.795], [1.318, 0.357, 6.539], [1.547, 7.996, 7.33], [1.509, 3.35, 10.04], [7.838, 3.237, 16.109], [1.301, 4.637, 11.0], [7.268, 7.373, 6.244], [4.265, 6.544, 6.926], [10.213, 9.966, 13.78], [5.257, 3.793, 6.938], [1.049, 0.831, 8.076], [9.051, 9.499, 12.728], [5.643, 7.14, 6.284], [7.098, 10.354, 6.008], [4.213, 2.022, 10.723], [4.044, 8.234, 10.493], [0.276, 7.023, 7.612], [7.994, 0.935, 10.708], [8.321, 0.318, 12.145], [0.195, 3.066, 9.178], [8.124, 0.929, 5.347], [10.378, 7.294, 11.124], [3.428, 2.156, 18.36], [-0.278, 2.403, 23.979], [-0.278, 7.658, 23.977], [4.975, 3.556, 24.401], [2.12, 7.991, 16.449], [3.558, 6.079, 16.691], [8.476, 8.807, 24.402], [8.473, 10.243, 22.874], [1.831, 3.49, 18.18], [9.436, 8.501, 17.116], [1.467, 8.805, 24.404], [6.722, 7.659, 23.982], [6.722, 1.153, 22.393], [3.221, 1.153, 22.391], [1.472, 4.992, 22.881], [4.972, 8.807, 24.41], [8.472, 6.365, 24.351], [5.038, 5.166, 20.763], [4.882, 10.331, 20.561], [1.76, 5.552, 17.633], [-0.409, 6.455, 20.347], [4.9, 3.845, 19.001], [6.761, 1.021, 20.279], [6.975, 8.488, 16.007], [6.726, 3.88, 22.586], [3.222, 6.405, 22.396], [-0.275, 6.396, 22.398], [5.437, 6.712, 16.031], [-0.276, 3.87, 22.588], [3.222, 7.656, 23.982], [4.969, 1.115, 24.348], [1.471, 10.24, 22.872], [5.133, 2.273, 20.231], [-0.278, 9.12, 22.579], [1.475, 6.363, 24.352], [4.974, 4.996, 22.876], [5.188, 7.683, 20.475], [3.267, 1.238, 20.102], [8.438, 7.758, 20.174], [4.972, 10.244, 22.878], [8.476, 4.994, 22.88], [6.754, 6.404, 20.243], [-0.122, 3.166, 18.559], [8.536, 5.263, 20.768], [0.314, 6.937, 17.005], [9.862, 10.881, 18.512], [1.47, 3.552, 24.409], [6.61, 4.907, 18.865], [3.222, 3.878, 22.591], [3.097, 4.422, 19.513], [8.06, 2.379, 19.631], [3.273, 6.269, 20.308], [1.334, 5.518, 20.767], [8.471, 1.113, 24.346], [3.223, 9.127, 22.593], [-0.278, 1.146, 22.394], [7.903, 8.808, 13.65], [8.546, 10.516, 20.733], [6.721, 6.406, 22.398], [2.666, 5.504, 15.029], [4.915, 8.902, 18.93], [8.472, 3.555, 24.406], [4.97, 6.365, 24.35], [1.194, 10.292, 20.737], [6.722, 2.409, 23.975], [8.719, 9.299, 18.902], [6.721, 9.127, 22.591], [1.471, 1.11, 24.344], [3.221, 2.405, 23.977], [-0.474, 1.65, 19.954], [6.803, 10.077, 18.783], [7.834, 6.133, 16.616], [3.784, 7.117, 18.517], [8.032, 2.232, 15.0], [9.5, 1.76, 14.95], [2.778, 9.792, 19.066], [5.718, 8.102, 14.044], [6.765, 7.155, 16.735], [6.502, 7.533, 18.237], [2.162, 10.431, 15.848], [8.723, 9.883, 15.496], [3.698, 8.785, 14.661], [3.045, 9.199, 15.977], [1.532, 2.22, 20.077], [7.637, 2.919, 13.65], [9.845, 5.983, 18.442], [4.266, 4.374, 17.195], [7.188, 0.984, 15.21], [8.496, 4.217, 17.936], [4.19, 9.348, 17.006], [1.635, 9.109, 19.86], [1.249, 1.341, 14.43], [0.42, 8.446, 19.167], [2.171, 7.98, 20.679], [9.536, 3.72, 12.032], [1.482, 3.277, 16.047]]}, "run_times": ["melt and quench of 2 cells with the learned potential PET-MAD, 64 runs (168 atoms): 2,026 to 5,715 s each on 4 vCPUs (AMD EPYC, Intel Xeon).", "r²SCAN relaxation in VASP, 127 runs (168 atoms): 1,042 to 12,945 s each on 16 vCPUs (AMD EPYC, Intel Xeon).", "HSE06 single point in VASP, 4 runs (168 atoms): 2,112 to 3,821 s each on 16 vCPUs (AMD EPYC)."]}